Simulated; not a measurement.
{"formula": "Ti2Rh5Si", "space_group": "Pbam", "property": "optical response and colour of a metal", "method": {"name": "r²SCAN", "program": "dft", "known_error": "In our tests on 21 metals, its reflectance near 633 nm missed the measured one by 4 percentage points in the median, but by 19 to 28 in copper, TiN and AuAl₂, and in an earlier test by 38 in VN."}, "notes": ["The spectrum is that of independent particles, without local fields or spin–orbit coupling. The free electrons' damping isn't calculated, but taken as 0.1 eV. The transitions between bands are smeared by 0.1 eV, and their lifetimes, which would smooth peaks and dips, are left out.", "A reflectance is a flat surface's at normal incidence, and the colour is that of its mirror reflection in daylight. They and ε are means over polarisations. The film is free-standing and has that mean ε, and the sunlight is AM1.5G. The sphere is far smaller than the wavelength, and a value for a range is a mean over photon energy.", "The lowest plasmon is taken as the first energy at which ε₁ rises through zero with an ε₂ under 2, or under 5 if that zero is sharp. The strongest peak of energy loss can lie far higher. Over 8 eV ε₁ often grazes zero, so the plasmon can be many eV wide, and another zero could have counted. Its energy hasn't been tested against measurement."], "values": {"unscreened_plasma_energy_of_free_electrons_eV": 2.61, "least_unscreened_plasma_energy_over_polarisations_eV": 1.99, "polarisation_of_plasmon_and_onset": "along a", "lowest_plasmon_eV": 22.53, "interband_onset_eV": null, "reflectance_percent": {"450 nm": 60, "550 nm": 56, "633 nm": 56, "650 nm": 56}, "permittivity_at_633_nm": {"ε1": 18, "ε2": 31}, "interband_ε2": {"0.5 eV": 44, "0.75 eV": 32, "1 eV": 33, "1.25 eV": 30, "1.5 eV": 30, "2 eV": 31, "3 eV": 35, "5 eV": 9.8}, "colour_CIELAB": {"L*": 80, "a*": 1, "b*": -3, "C*": 3}, "sunlight_absorbed_by_an_opaque_piece_percent": 43, "daylight_through_a_10_nm_film_percent": 13, "width_of_hyperbolic_range_eV": 0.0, "absorption_of_a_small_sphere_in_water_um2_per_um3": {"400 to 700 nm": 6.6, "700 to 1350 nm": 3.1}, "mean_interband_ε2_from_800_to_2500_nm": 33}, "structure": {"cell": {"a": 5.35, "b": 10.444, "c": 3.918}, "sites": [["Ti", "4g", 0.1747, 0.1405, 0], ["Rh", "2b", 0, 0, 0.5], ["Rh", "4g", 0.1836, 0.3952, 0], ["Rh", "4h", 0.0773, 0.7399, 0.5], ["Si", "2d", 0, 0.5, 0.5]], "relaxed_in": "r²SCAN", "starting_structure": "a calculated one from the Alexandria database"}, "ground_state": {"method": "r²SCAN", "program": "dft", "energy_above_hull_meV_per_atom": 0, "magnetic_order": "none"}, "notes_on_the_results": {"notes": ["The free electrons' plasma energy is 2.61 eV (3.2 along a, 2.0 along b and 2.5 along c). The plasmon is given for light polarised along a, where the crystal conducts best. That polarisation's ε₁ first rises through zero at 0.58 eV, but with an ε₂ of 28 that is too damped to count as a plasmon. The lowest zero that is sharp, or has little loss, is the plasmon at 22.53 eV.", "Up to 8 eV, the mean ε₂ of the transitions between bands has a local peak of 36 at 2.8 eV. For light polarised along a, the ε₂ of the transitions between bands is already over 1 at 0.3 eV, the lowest energy that is looked at, so no onset is given. A clear window, in which it stays under 1 just above the plasmon, is looked for only where the plasmon lies under 5 eV.", "At 633 nm, depending on the polarisation, it reflects 55% along a, 57% along b and 56% along c, a contrast of 2 points.", "The absorption of a small sphere of it in water has no strong, clear peak between 0.5 and 5 eV, but rises to 52 μm² per μm³ by 5 eV. The sphere's plasmon needs ε₁ near −3.5 and a small ε₂.", "From 0.3 eV, the lowest energy that is looked at, to 0.58 eV, ε₁ is negative for one polarisation and positive for another, and that is the widest of several such stretches. But to count as hyperbolic it has to be larger in size than ε₂ in both, and no such range is 0.05 eV wide. Within that stretch it comes nearest at 0.44 eV, where ε is −26 + 47i along a, 26 + 49i along b and 8.3 + 75i along c."]}, "run_times": {"this_property": ["r²SCAN single point with independent-particle optics (16 atoms, 288 k-points, 144-point k-mesh for the optics, 253 bands, k·p interpolation between the k-points): 6.0 min on 4 vCPUs (AMD EPYC)."]}}